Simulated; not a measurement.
{"material": "amorphous Ca₂Ta₂O₇ on 4H-SiC", "family": "amorphous insulators on GaN and silicon carbide", "design": {"channel": "4H-SiC", "host": "Ta", "guest": "Ca", "share": 0.5, "nitrogen": 0}, "what": "one periodic stack of amorphous Ca₂Ta₂O₇ and 4H-SiC(0001), with two interfaces", "formula": "Ca18Ta18C120H24O75Si120", "method": "Quenched from the melt with the learned potential PET-MAD, and partly relaxed in r²SCAN with the channel's inner planes held. The barriers use this stack's line-up, HSE06 edges for the channel, and dielectric-dependent PBE0 edges for the vibrating glass. The channel is two mirrored halves, whose backs are capped with hydrogen and face each other across a gap.", "check_against_measurements": {"summary": "Barriers for holes were compared with 18 photoemission values from three groups, mostly of simple oxides on GaN. A change of insulator within one group's values was 0.63 eV off, against 1.03 eV for predicting no change, but among the metal oxides alone it was hardly better than predicting no change. Barriers for electrons failed the same check (1.6 eV off, no better than no change), and oxynitrides, the interface's own dipole and the other properties are unchecked.", "properties": {"barrier for holes": {"bar": "missed, with an error in a change of 0.63 eV, where 0.5 was allowed and predicting no change gives 1.03", "least_change_taken_as_resolved": "0.65 eV"}}, "failed": {"barrier for electrons": "an error in a change of 1.63 eV, against a bar of 0.50 and 1.60 for predicting no change"}}, "known_limit": "Against 12 measured cases on GaN and SiC, ten of this method's conduction edges were within about 0.8 eV, as often high as low. MgO's was about 3 eV too low, and that of an oxide of Al and Ti 1.5 eV too high. So a change in the barrier for electrons between insulators was no better than predicting none.", "caveats": ["By our own rule, a cell is partly crystallised if its cations' strongest Bragg peak is over half a perfect crystal's. Glassy ones have 0.15 to 0.4 of it, and some lie between.", "The hybrid's gaps of these glasses can miss those of real films by about 2 eV either way. Silica's is 9.9 eV against a measured 8.9 (Afanas'ev and Stesmans, 2000), and MgO's barriers on GaN are 2.3 eV for holes and 0.1 for electrons, against a measured 1.2 and 2.8 (Supardan and colleagues, 2019)."], "quench_ps": 13.8, "partly_crystallised": false, "strongest_bragg_peak_of_the_cations": 0.253, "barriers_ev": {"electrons": -0.155, "holes": 3.361}, "r2scan_gap_at_one_k_point_ev": 1.961, "largest_force_left_ev_angstrom": 0.13, "structure_from_learned_potential": {"lattice_angstrom": [[9.228, 5.328, 0.0], [-9.228, 5.328, 0.0], [0.0, 0.0, 47.531]], "sites_fractional": [["Si", 0.0002, 0.4991, 0.5767], ["Si", 0.1646, 0.8346, 0.5784], ["Si", 0.9969, 0.9975, 0.5765], ["Si", 0.1604, 0.3312, 0.5763], ["Si", 0.3324, 0.6702, 0.5757], ["Si", 0.3353, 0.1705, 0.5779], ["Si", 0.4959, 0.5077, 0.5789], ["Si", 0.6652, 0.8356, 0.5755], ["Si", 0.4967, 0.0008, 0.574], ["Si", 0.6628, 0.3296, 0.5781], ["Si", 0.8298, 0.6692, 0.578], ["Si", 0.8313, 0.1681, 0.5762], ["C", 0.1647, 0.6672, 0.5636], ["C", 0.3303, 0.0013, 0.5632], ["C", 0.1644, 0.166, 0.564], ["C", 0.3284, 0.4997, 0.5639], ["C", 0.4993, 0.8344, 0.5622], ["C", 0.5015, 0.34, 0.5648], ["C", 0.6644, 0.6682, 0.5635], ["C", 0.8324, 0.0019, 0.5633], ["C", 0.6659, 0.1682, 0.5627], ["C", 0.831, 0.5, 0.5654], ["C", 0.9967, 0.8321, 0.5635], ["C", 0.9968, 0.3328, 0.5626], ["Si", 0.1662, 0.6668, 0.5239], ["Si", 0.3321, 0.0002, 0.5238], ["Si", 0.1664, 0.1662, 0.5241], ["Si", 0.3325, 0.4995, 0.524], ["Si", 0.4998, 0.8333, 0.523], ["Si", 0.5006, 0.335, 0.5246], ["Si", 0.6663, 0.6665, 0.5239], ["Si", 0.8333, 0.0003, 0.5236], ["Si", 0.6668, 0.1676, 0.5234], ["Si", 0.8326, 0.5001, 0.5245], ["Si", 0.9995, 0.833, 0.524], ["Si", 0.9995, 0.3333, 0.5233], ["C", 0.1667, 0.5, 0.5105], ["C", 0.3333, 0.8333, 0.5105], ["C", 0.1667, 1.0, 0.5105], ["C", 0.3333, 0.3333, 0.5105], ["C", 0.5, 0.6667, 0.5105], ["C", 0.5, 0.1667, 0.5105], ["C", 0.6667, 0.5, 0.5105], ["C", 0.8333, 0.8333, 0.5105], ["C", 0.6667, 1.0, 0.5105], ["C", 0.8333, 0.3333, 0.5105], ["C", 0.0, 0.6667, 0.5105], ["C", 0.0, 0.1667, 0.5105], ["Si", 0.1667, 0.5, 0.4706], ["Si", 0.3333, 0.8333, 0.4706], ["Si", 0.1667, 1.0, 0.4706], ["Si", 0.3333, 0.3333, 0.4706], ["Si", 0.5, 0.6667, 0.4706], ["Si", 0.5, 0.1667, 0.4706], ["Si", 0.6667, 0.5, 0.4706], ["Si", 0.8333, 0.8333, 0.4706], ["Si", 0.6667, 1.0, 0.4706], ["Si", 0.8333, 0.3333, 0.4706], ["Si", 0.0, 0.6667, 0.4706], ["Si", 0.0, 0.1667, 0.4706], ["C", 0.1667, 0.6667, 0.4573], ["C", 0.3333, 0.0, 0.4573], ["C", 0.1667, 0.1667, 0.4573], ["C", 0.3333, 0.5, 0.4573], ["C", 0.5, 0.8333, 0.4573], ["C", 0.5, 0.3333, 0.4573], ["C", 0.6667, 0.6667, 0.4573], ["C", 0.8333, 0.0, 0.4573], ["C", 0.6667, 0.1667, 0.4573], ["C", 0.8333, 0.5, 0.4573], ["C", 0.0, 0.8333, 0.4573], ["C", 0.0, 0.3333, 0.4573], ["Si", 0.1667, 0.6667, 0.4176], ["Si", 0.3333, 0.0, 0.4176], ["Si", 0.1667, 0.1667, 0.4176], ["Si", 0.3333, 0.5, 0.4176], ["Si", 0.5, 0.8333, 0.4176], ["Si", 0.5, 0.3333, 0.4176], ["Si", 0.6667, 0.6667, 0.4176], ["Si", 0.8333, 0.0, 0.4176], ["Si", 0.6667, 0.1667, 0.4176], ["Si", 0.8333, 0.5, 0.4176], ["Si", 0.0, 0.8333, 0.4176], ["Si", 0.0, 0.3333, 0.4176], ["C", 1.0, 0.5, 0.4045], ["C", 0.1667, 0.8333, 0.4045], ["C", 0.0, 0.0, 0.4045], ["C", 0.1667, 0.3333, 0.4045], ["C", 0.3333, 0.6667, 0.4045], ["C", 0.3333, 0.1667, 0.4045], ["C", 0.5, 0.5, 0.4045], ["C", 0.6667, 0.8333, 0.4045], ["C", 0.5, 1.0, 0.4045], ["C", 0.6667, 0.3333, 0.4045], ["C", 0.8333, 0.6667, 0.4045], ["C", 0.8333, 0.1667, 0.4045], ["Si", 1.0, 0.5, 0.3647], ["Si", 0.1667, 0.8333, 0.3647], ["Si", 0.0, 0.0, 0.3647], ["Si", 0.1667, 0.3333, 0.3647], ["Si", 0.3333, 0.6667, 0.3647], ["Si", 0.3333, 0.1667, 0.3647], ["Si", 0.5, 0.5, 0.3647], ["Si", 0.6667, 0.8333, 0.3647], ["Si", 0.5, 1.0, 0.3647], ["Si", 0.6667, 0.3333, 0.3647], ["Si", 0.8333, 0.6667, 0.3647], ["Si", 0.8333, 0.1667, 0.3647], ["C", 0.1667, 0.6667, 0.3514], ["C", 0.3333, 0.0, 0.3514], ["C", 0.1667, 0.1667, 0.3514], ["C", 0.3333, 0.5, 0.3514], ["C", 0.5, 0.8333, 0.3514], ["C", 0.5, 0.3333, 0.3514], ["C", 0.6667, 0.6667, 0.3514], ["C", 0.8333, 0.0, 0.3514], ["C", 0.6667, 0.1667, 0.3514], ["C", 0.8333, 0.5, 0.3514], ["C", 0.0, 0.8333, 0.3514], ["C", 0.0, 0.3333, 0.3514], ["H", 0.1667, 0.6667, 0.3289], ["H", 0.3333, 0.0, 0.3289], ["H", 0.1667, 0.1667, 0.3289], ["H", 0.3333, 0.5, 0.3289], ["H", 0.5, 0.8333, 0.3289], ["H", 0.5, 0.3333, 0.3289], ["H", 0.6667, 0.6667, 0.3289], ["H", 0.8333, 0.0, 0.3289], ["H", 0.6667, 0.1667, 0.3289], ["H", 0.8333, 0.5, 0.3289], ["H", 0.0, 0.8333, 0.3289], ["H", 0.0, 0.3333, 0.3289], ["Si", 0.0028, 0.5045, 0.9987], ["Si", 0.1764, 0.839, 0.9989], ["Si", 0.0007, 0.0025, 0.999], ["Si", 0.1677, 0.3339, 0.9994], ["Si", 0.3307, 0.6649, 0.9997], ["Si", 0.3294, 0.168, 0.0001], ["Si", 0.5047, 0.5006, 0.0009], ["Si", 0.6582, 0.831, 0.9983], ["Si", 0.5017, 0.0077, 0.9994], ["Si", 0.6669, 0.336, 0.9992], ["Si", 0.8369, 0.674, 0.0006], ["Si", 0.8336, 0.1672, 0.9985], ["C", 0.167, 0.6683, 0.0133], ["C", 0.3359, 0.0058, 0.0135], ["C", 0.1643, 0.1674, 0.0135], ["C", 0.3356, 0.4998, 0.0129], ["C", 0.4968, 0.8361, 0.0127], ["C", 0.5, 0.3323, 0.0132], ["C", 0.6682, 0.6701, 0.0133], ["C", 0.8309, 0.9983, 0.0119], ["C", 0.6697, 0.1718, 0.0126], ["C", 0.8333, 0.5031, 0.0123], ["C", 0.005, 0.8377, 0.0122], ["C", 0.001, 0.3355, 0.0121], ["Si", 0.1668, 0.667, 0.0527], ["Si", 0.3338, 0.0008, 0.0528], ["Si", 0.1659, 0.1666, 0.053], ["Si", 0.3335, 0.4998, 0.0528], ["Si", 0.4994, 0.834, 0.0524], ["Si", 0.5001, 0.3326, 0.053], ["Si", 0.667, 0.6677, 0.053], ["Si", 0.8328, 0.9995, 0.0521], ["Si", 0.6673, 0.1678, 0.0525], ["Si", 0.8333, 0.5003, 0.0526], ["Si", 0.0011, 0.8343, 0.0525], ["Si", 0.0003, 0.3337, 0.0523], ["C", 0.1667, 0.5, 0.0661], ["C", 0.3333, 0.8333, 0.0661], ["C", 0.1667, 1.0, 0.0661], ["C", 0.3333, 0.3333, 0.0661], ["C", 0.5, 0.6667, 0.0661], ["C", 0.5, 0.1667, 0.0661], ["C", 0.6667, 0.5, 0.0661], ["C", 0.8333, 0.8333, 0.0661], ["C", 0.6667, 1.0, 0.0661], ["C", 0.8333, 0.3333, 0.0661], ["C", 0.0, 0.6667, 0.0661], ["C", 0.0, 0.1667, 0.0661], ["Si", 0.1667, 0.5, 0.1059], ["Si", 0.3333, 0.8333, 0.1059], ["Si", 0.1667, 1.0, 0.1059], ["Si", 0.3333, 0.3333, 0.1059], ["Si", 0.5, 0.6667, 0.1059], ["Si", 0.5, 0.1667, 0.1059], ["Si", 0.6667, 0.5, 0.1059], ["Si", 0.8333, 0.8333, 0.1059], ["Si", 0.6667, 1.0, 0.1059], ["Si", 0.8333, 0.3333, 0.1059], ["Si", 0.0, 0.6667, 0.1059], ["Si", 0.0, 0.1667, 0.1059], ["C", 0.1667, 0.6667, 0.1192], ["C", 0.3333, 0.0, 0.1192], ["C", 0.1667, 0.1667, 0.1192], ["C", 0.3333, 0.5, 0.1192], ["C", 0.5, 0.8333, 0.1192], ["C", 0.5, 0.3333, 0.1192], ["C", 0.6667, 0.6667, 0.1192], ["C", 0.8333, 0.0, 0.1192], ["C", 0.6667, 0.1667, 0.1192], ["C", 0.8333, 0.5, 0.1192], ["C", 0.0, 0.8333, 0.1192], ["C", 0.0, 0.3333, 0.1192], ["Si", 0.1667, 0.6667, 0.1589], ["Si", 0.3333, 0.0, 0.1589], ["Si", 0.1667, 0.1667, 0.1589], ["Si", 0.3333, 0.5, 0.1589], ["Si", 0.5, 0.8333, 0.1589], ["Si", 0.5, 0.3333, 0.1589], ["Si", 0.6667, 0.6667, 0.1589], ["Si", 0.8333, 0.0, 0.1589], ["Si", 0.6667, 0.1667, 0.1589], ["Si", 0.8333, 0.5, 0.1589], ["Si", 0.0, 0.8333, 0.1589], ["Si", 0.0, 0.3333, 0.1589], ["C", 1.0, 0.5, 0.1721], ["C", 0.1667, 0.8333, 0.1721], ["C", 0.0, 0.0, 0.1721], ["C", 0.1667, 0.3333, 0.1721], ["C", 0.3333, 0.6667, 0.1721], ["C", 0.3333, 0.1667, 0.1721], ["C", 0.5, 0.5, 0.1721], ["C", 0.6667, 0.8333, 0.1721], ["C", 0.5, 1.0, 0.1721], ["C", 0.6667, 0.3333, 0.1721], ["C", 0.8333, 0.6667, 0.1721], ["C", 0.8333, 0.1667, 0.1721], ["Si", 1.0, 0.5, 0.2119], ["Si", 0.1667, 0.8333, 0.2119], ["Si", 0.0, 0.0, 0.2119], ["Si", 0.1667, 0.3333, 0.2119], ["Si", 0.3333, 0.6667, 0.2119], ["Si", 0.3333, 0.1667, 0.2119], ["Si", 0.5, 0.5, 0.2119], ["Si", 0.6667, 0.8333, 0.2119], ["Si", 0.5, 1.0, 0.2119], ["Si", 0.6667, 0.3333, 0.2119], ["Si", 0.8333, 0.6667, 0.2119], ["Si", 0.8333, 0.1667, 0.2119], ["C", 0.1667, 0.6667, 0.2252], ["C", 0.3333, 0.0, 0.2252], ["C", 0.1667, 0.1667, 0.2252], ["C", 0.3333, 0.5, 0.2252], ["C", 0.5, 0.8333, 0.2252], ["C", 0.5, 0.3333, 0.2252], ["C", 0.6667, 0.6667, 0.2252], ["C", 0.8333, 0.0, 0.2252], ["C", 0.6667, 0.1667, 0.2252], ["C", 0.8333, 0.5, 0.2252], ["C", 0.0, 0.8333, 0.2252], ["C", 0.0, 0.3333, 0.2252], ["H", 0.1667, 0.6667, 0.2477], ["H", 0.3333, 0.0, 0.2477], ["H", 0.1667, 0.1667, 0.2477], ["H", 0.3333, 0.5, 0.2477], ["H", 0.5, 0.8333, 0.2477], ["H", 0.5, 0.3333, 0.2477], ["H", 0.6667, 0.6667, 0.2477], ["H", 0.8333, 0.0, 0.2477], ["H", 0.6667, 0.1667, 0.2477], ["H", 0.8333, 0.5, 0.2477], ["H", 0.0, 0.8333, 0.2477], ["H", 0.0, 0.3333, 0.2477], ["O", 0.5033, 0.1494, 0.6638], ["O", 0.5058, 0.0271, 0.9653], ["Ca", 0.0021, 0.6632, 0.6404], ["Ta", 0.2035, 0.6392, 0.6938], ["Ca", 0.1828, 0.1599, 0.6399], ["O", 0.75, 0.407, 0.7268], ["Ta", 0.6582, 0.2225, 0.7468], ["O", 0.0092, 0.0136, 0.964], ["Ta", 0.8893, 0.1663, 0.7755], ["Ca", 0.3887, 0.5292, 0.9371], ["Ca", 0.463, 0.1572, 0.9352], ["Ta", 0.8322, 0.8543, 0.6393], ["O", 0.3768, 0.2714, 0.8646], ["O", 0.9434, 0.8139, 0.6649], ["O", 0.6791, 0.0557, 0.7595], ["O", 0.8614, 0.9597, 0.7769], ["O", 0.3251, 0.7157, 0.7233], ["Ca", 0.5583, 0.5126, 0.8664], ["O", 0.8516, 0.0052, 0.6596], ["O", 0.8974, 0.7175, 0.7273], ["O", 0.839, 0.5237, 0.9186], ["O", 0.1747, 0.3257, 0.9646], ["O", 0.1473, 0.7727, 0.6846], ["O", 0.6755, 0.2183, 0.9072], ["Ta", 0.0452, 0.8694, 0.704], ["O", 0.9918, 0.8429, 0.8196], ["O", 0.4922, 0.1164, 0.7218], ["O", 0.2605, 0.9871, 0.8348], ["O", 0.9806, 0.9858, 0.6113], ["O", 0.0847, 0.0675, 0.8623], ["O", 0.35, 0.5468, 0.872], ["O", 0.0476, 0.2408, 0.7537], ["O", 0.8227, 0.6763, 0.6128], ["O", 0.4131, 0.331, 0.6748], ["Ca", 0.8801, 0.9837, 0.8359], ["O", 0.2452, 0.7241, 0.8386], ["O", 0.1812, 0.0607, 0.6835], ["Ca", 0.3097, 0.103, 0.765], ["O", 0.5623, 0.924, 0.6541], ["O", 0.8316, 0.1772, 0.6112], ["O", 0.8383, 0.6825, 0.9647], ["O", 0.2911, 0.3265, 0.9151], ["O", 0.2317, 0.6997, 0.9059], ["O", 0.1802, 0.9361, 0.7316], ["Ca", 0.4575, 0.8533, 0.7573], ["O", 0.506, 0.0096, 0.6081], ["Ta", 0.1606, 0.1729, 0.9377], ["Ta", 0.3773, 0.1787, 0.6972], ["O", 0.2005, 0.8495, 0.9654], ["O", 0.3233, 0.6489, 0.9658], ["Ta", 0.8107, 0.6566, 0.8158], ["O", 0.0027, 0.4837, 0.6113], ["O", 0.6007, 0.5573, 0.913], ["O", 0.7269, 0.1145, 0.8515], ["O", 0.7902, 0.2025, 0.7112], ["O", 0.0483, 0.4431, 0.8674], ["O", 0.9877, 0.6164, 0.8053], ["Ca", 0.8576, 0.3523, 0.8307], ["O", 0.134, 0.3194, 0.6108], ["O", 0.2638, 0.8627, 0.7825], ["Ta", 0.8554, 0.3898, 0.6931], ["O", 0.4143, 0.0172, 0.8812], ["Ta", 0.6167, 0.1308, 0.6378], ["Ca", 0.5954, 0.4549, 0.6441], ["O", 0.0847, 0.2768, 0.6645], ["Ta", 0.4916, 0.7323, 0.6393], ["Ca", 0.881, 0.3344, 0.9341], ["Ta", 0.6093, 0.0636, 0.8833], ["Ca", 0.9344, 0.5592, 0.7568], ["Ta", 0.8062, 0.8161, 0.7489], ["O", 0.8417, 0.3221, 0.7736], ["O", 0.9252, 0.9606, 0.7181], ["Ca", 0.1491, 0.2923, 0.8773], ["O", 0.6671, 0.8393, 0.6103], ["O", 0.3395, 0.6385, 0.6669], ["Ca", 0.098, 0.2123, 0.7101], ["O", 0.829, 0.1626, 0.9645], ["O", 0.3162, 0.2396, 0.7281], ["O", 0.7107, 0.7294, 0.8354], ["O", 0.3152, 0.1735, 0.9655], ["O", 0.3558, 0.6932, 0.6098], ["O", 0.3447, 0.1846, 0.6112], ["O", 0.6138, 0.9193, 0.9042], ["Ta", 0.2635, 0.0793, 0.8707], ["O", 0.5286, 0.4996, 0.9668], ["O", 0.542, 0.2261, 0.7744], ["Ta", 0.2226, 0.6143, 0.8716], ["Ta", 0.9942, 0.328, 0.6375], ["O", 0.0054, 0.1623, 0.9158], ["Ca", 0.7111, 0.9714, 0.6965], ["Ta", 0.7016, 0.5267, 0.9418], ["O", 0.7823, 0.4817, 0.6718], ["Ta", 0.1594, 0.8081, 0.8153], ["O", 0.0368, 0.4895, 0.6651], ["O", 0.1562, 0.8264, 0.6116], ["O", 0.6556, 0.3037, 0.6132], ["O", 0.6355, 0.8175, 0.9644], ["O", 0.6416, 0.7071, 0.6567], ["O", 0.7323, 0.4835, 0.8357], ["Ca", 0.0549, 0.7003, 0.9361], ["O", 0.4924, 0.5367, 0.6126], ["O", 0.8038, 0.249, 0.6584], ["O", 0.9995, 0.5104, 0.9647], ["O", 0.6639, 0.3473, 0.9629], ["Ca", 0.4274, 0.8368, 0.9398], ["O", 0.2194, 0.0538, 0.9119], ["O", 0.0349, 0.5061, 0.7167], ["Ca", 0.8047, 0.9779, 0.9378], ["O", 0.6355, 0.7911, 0.7362], ["O", 0.9459, 0.1999, 0.8128], ["O", 0.7678, 0.658, 0.7766]]}, "structure_after_r2scan": {"lattice_angstrom": [[9.228, 5.328, 0.0], [-9.228, 5.328, 0.0], [0.0, 0.0, 47.531]], "sites_fractional": [["Si", 0.0008, 0.4961, 0.5762], ["Si", 0.1657, 0.8333, 0.5781], ["Si", 0.9976, 0.9949, 0.5764], ["Si", 0.1615, 0.329, 0.5758], ["Si", 0.3326, 0.668, 0.5756], ["Si", 0.337, 0.1688, 0.5779], ["Si", 0.4969, 0.5055, 0.5787], ["Si", 0.6671, 0.8334, 0.5753], ["Si", 0.4965, 0.9977, 0.5739], ["Si", 0.6635, 0.3257, 0.5785], ["Si", 0.8313, 0.666, 0.5778], ["Si", 0.8315, 0.1646, 0.5757], ["C", 0.1654, 0.6656, 0.5637], ["C", 0.3312, 0.9999, 0.5632], ["C", 0.1655, 0.1638, 0.5642], ["C", 0.3294, 0.4979, 0.564], ["C", 0.5002, 0.8322, 0.5624], ["C", 0.5029, 0.3383, 0.5651], ["C", 0.6655, 0.6659, 0.5637], ["C", 0.8333, 0.9996, 0.5633], ["C", 0.6658, 0.165, 0.5628], ["C", 0.8314, 0.497, 0.5656], ["C", 0.9975, 0.8302, 0.5635], ["C", 0.9973, 0.3303, 0.5625], ["Si", 0.1664, 0.6665, 0.5238], ["Si", 0.3322, 0.9999, 0.5237], ["Si", 0.1665, 0.1656, 0.524], ["Si", 0.3326, 0.4993, 0.5238], ["Si", 0.5, 0.8329, 0.523], ["Si", 0.5011, 0.3349, 0.5246], ["Si", 0.6665, 0.666, 0.5239], ["Si", 0.8334, 0.9999, 0.5234], ["Si", 0.6667, 0.167, 0.5233], ["Si", 0.8325, 0.4994, 0.5244], ["Si", 0.9995, 0.8326, 0.5239], ["Si", 0.9995, 0.3327, 0.5231], ["C", 0.1667, 0.5, 0.5105], ["C", 0.3333, 0.8333, 0.5105], ["C", 0.1667, 1.0, 0.5105], ["C", 0.3333, 0.3333, 0.5105], ["C", 0.5, 0.6667, 0.5105], ["C", 0.5, 0.1667, 0.5105], ["C", 0.6667, 0.5, 0.5105], ["C", 0.8333, 0.8333, 0.5105], ["C", 0.6667, 1.0, 0.5105], ["C", 0.8333, 0.3333, 0.5105], ["C", 0.0, 0.6667, 0.5105], ["C", 0.0, 0.1667, 0.5105], ["Si", 0.1667, 0.5, 0.4706], ["Si", 0.3333, 0.8333, 0.4706], ["Si", 0.1667, 1.0, 0.4706], ["Si", 0.3333, 0.3333, 0.4706], ["Si", 0.5, 0.6667, 0.4706], ["Si", 0.5, 0.1667, 0.4706], ["Si", 0.6667, 0.5, 0.4706], ["Si", 0.8333, 0.8333, 0.4706], ["Si", 0.6667, 1.0, 0.4706], ["Si", 0.8333, 0.3333, 0.4706], ["Si", 0.0, 0.6667, 0.4706], ["Si", 0.0, 0.1667, 0.4706], ["C", 0.1667, 0.6667, 0.4573], ["C", 0.3333, 0.0, 0.4573], ["C", 0.1667, 0.1667, 0.4573], ["C", 0.3333, 0.5, 0.4573], ["C", 0.5, 0.8333, 0.4573], ["C", 0.5, 0.3333, 0.4573], ["C", 0.6667, 0.6667, 0.4573], ["C", 0.8333, 0.0, 0.4573], ["C", 0.6667, 0.1667, 0.4573], ["C", 0.8333, 0.5, 0.4573], ["C", 0.0, 0.8333, 0.4573], ["C", 0.0, 0.3333, 0.4573], ["Si", 0.1667, 0.6667, 0.4176], ["Si", 0.3333, 0.0, 0.4176], ["Si", 0.1667, 0.1667, 0.4176], ["Si", 0.3333, 0.5, 0.4176], ["Si", 0.5, 0.8333, 0.4176], ["Si", 0.5, 0.3333, 0.4176], ["Si", 0.6667, 0.6667, 0.4176], ["Si", 0.8333, 0.0, 0.4176], ["Si", 0.6667, 0.1667, 0.4176], ["Si", 0.8333, 0.5, 0.4176], ["Si", 0.0, 0.8333, 0.4176], ["Si", 0.0, 0.3333, 0.4176], ["C", 1.0, 0.5, 0.4045], ["C", 0.1667, 0.8333, 0.4045], ["C", 0.0, 0.0, 0.4045], ["C", 0.1667, 0.3333, 0.4045], ["C", 0.3333, 0.6667, 0.4045], ["C", 0.3333, 0.1667, 0.4045], ["C", 0.5, 0.5, 0.4045], ["C", 0.6667, 0.8333, 0.4045], ["C", 0.5, 1.0, 0.4045], ["C", 0.6667, 0.3333, 0.4045], ["C", 0.8333, 0.6667, 0.4045], ["C", 0.8333, 0.1667, 0.4045], ["Si", 1.0, 0.5, 0.3647], ["Si", 0.1667, 0.8333, 0.3647], ["Si", 0.0, 0.0, 0.3647], ["Si", 0.1667, 0.3333, 0.3647], ["Si", 0.3333, 0.6667, 0.3647], ["Si", 0.3333, 0.1667, 0.3647], ["Si", 0.5, 0.5, 0.3647], ["Si", 0.6667, 0.8333, 0.3647], ["Si", 0.5, 1.0, 0.3647], ["Si", 0.6667, 0.3333, 0.3647], ["Si", 0.8333, 0.6667, 0.3647], ["Si", 0.8333, 0.1667, 0.3647], ["C", 0.1667, 0.6667, 0.3514], ["C", 0.3333, 0.0, 0.3514], ["C", 0.1667, 0.1667, 0.3514], ["C", 0.3333, 0.5, 0.3514], ["C", 0.5, 0.8333, 0.3514], ["C", 0.5, 0.3333, 0.3514], ["C", 0.6667, 0.6667, 0.3514], ["C", 0.8333, 0.0, 0.3514], ["C", 0.6667, 0.1667, 0.3514], ["C", 0.8333, 0.5, 0.3514], ["C", 0.0, 0.8333, 0.3514], ["C", 0.0, 0.3333, 0.3514], ["H", 0.1667, 0.6667, 0.3289], ["H", 0.3333, 0.0, 0.3289], ["H", 0.1667, 0.1667, 0.3289], ["H", 0.3333, 0.5, 0.3289], ["H", 0.5, 0.8333, 0.3289], ["H", 0.5, 0.3333, 0.3289], ["H", 0.6667, 0.6667, 0.3289], ["H", 0.8333, 0.0, 0.3289], ["H", 0.6667, 0.1667, 0.3289], ["H", 0.8333, 0.5, 0.3289], ["H", 0.0, 0.8333, 0.3289], ["H", 0.0, 0.3333, 0.3289], ["Si", 0.0021, 0.5001, 0.9998], ["Si", 0.1707, 0.8365, 0.9991], ["Si", 0.0025, 0.002, 0.0002], ["Si", 0.1683, 0.333, 0.9999], ["Si", 0.33, 0.6661, 0.9993], ["Si", 0.3309, 0.1669, 0.0009], ["Si", 0.5068, 0.5003, 0.001], ["Si", 0.6597, 0.8298, 0.9991], ["Si", 0.4997, 0.0043, 0.9996], ["Si", 0.6677, 0.335, 0.9997], ["Si", 0.8364, 0.6736, 0.0014], ["Si", 0.833, 0.1637, 0.9989], ["C", 0.1661, 0.667, 0.0132], ["C", 0.3344, 0.0028, 0.0134], ["C", 0.1663, 0.1676, 0.0139], ["C", 0.3366, 0.5007, 0.0122], ["C", 0.4971, 0.8347, 0.0127], ["C", 0.501, 0.3316, 0.0133], ["C", 0.6681, 0.6692, 0.0138], ["C", 0.8316, 0.9968, 0.0122], ["C", 0.669, 0.1695, 0.0124], ["C", 0.8338, 0.5024, 0.0124], ["C", 0.0034, 0.8367, 0.013], ["C", 0.0007, 0.3321, 0.0125], ["Si", 0.1668, 0.6669, 0.0527], ["Si", 0.3334, 0.0002, 0.0529], ["Si", 0.1662, 0.1666, 0.0532], ["Si", 0.3337, 0.5001, 0.0526], ["Si", 0.4992, 0.8337, 0.0525], ["Si", 0.5002, 0.3325, 0.0531], ["Si", 0.6669, 0.6675, 0.0532], ["Si", 0.8328, 0.9991, 0.0524], ["Si", 0.667, 0.1674, 0.0526], ["Si", 0.8332, 0.5001, 0.0527], ["Si", 0.0007, 0.834, 0.0529], ["Si", 0.0002, 0.3328, 0.0525], ["C", 0.1667, 0.5, 0.0661], ["C", 0.3333, 0.8333, 0.0661], ["C", 0.1667, 1.0, 0.0661], ["C", 0.3333, 0.3333, 0.0661], ["C", 0.5, 0.6667, 0.0661], ["C", 0.5, 0.1667, 0.0661], ["C", 0.6667, 0.5, 0.0661], ["C", 0.8333, 0.8333, 0.0661], ["C", 0.6667, 1.0, 0.0661], ["C", 0.8333, 0.3333, 0.0661], ["C", 0.0, 0.6667, 0.0661], ["C", 0.0, 0.1667, 0.0661], ["Si", 0.1667, 0.5, 0.1059], ["Si", 0.3333, 0.8333, 0.1059], ["Si", 0.1667, 1.0, 0.1059], ["Si", 0.3333, 0.3333, 0.1059], ["Si", 0.5, 0.6667, 0.1059], ["Si", 0.5, 0.1667, 0.1059], ["Si", 0.6667, 0.5, 0.1059], ["Si", 0.8333, 0.8333, 0.1059], ["Si", 0.6667, 1.0, 0.1059], ["Si", 0.8333, 0.3333, 0.1059], ["Si", 0.0, 0.6667, 0.1059], ["Si", 0.0, 0.1667, 0.1059], ["C", 0.1667, 0.6667, 0.1192], ["C", 0.3333, 0.0, 0.1192], ["C", 0.1667, 0.1667, 0.1192], ["C", 0.3333, 0.5, 0.1192], ["C", 0.5, 0.8333, 0.1192], ["C", 0.5, 0.3333, 0.1192], ["C", 0.6667, 0.6667, 0.1192], ["C", 0.8333, 0.0, 0.1192], ["C", 0.6667, 0.1667, 0.1192], ["C", 0.8333, 0.5, 0.1192], ["C", 0.0, 0.8333, 0.1192], ["C", 0.0, 0.3333, 0.1192], ["Si", 0.1667, 0.6667, 0.1589], ["Si", 0.3333, 0.0, 0.1589], ["Si", 0.1667, 0.1667, 0.1589], ["Si", 0.3333, 0.5, 0.1589], ["Si", 0.5, 0.8333, 0.1589], ["Si", 0.5, 0.3333, 0.1589], ["Si", 0.6667, 0.6667, 0.1589], ["Si", 0.8333, 0.0, 0.1589], ["Si", 0.6667, 0.1667, 0.1589], ["Si", 0.8333, 0.5, 0.1589], ["Si", 0.0, 0.8333, 0.1589], ["Si", 0.0, 0.3333, 0.1589], ["C", 1.0, 0.5, 0.1721], ["C", 0.1667, 0.8333, 0.1721], ["C", 0.0, 0.0, 0.1721], ["C", 0.1667, 0.3333, 0.1721], ["C", 0.3333, 0.6667, 0.1721], ["C", 0.3333, 0.1667, 0.1721], ["C", 0.5, 0.5, 0.1721], ["C", 0.6667, 0.8333, 0.1721], ["C", 0.5, 1.0, 0.1721], ["C", 0.6667, 0.3333, 0.1721], ["C", 0.8333, 0.6667, 0.1721], ["C", 0.8333, 0.1667, 0.1721], ["Si", 1.0, 0.5, 0.2119], ["Si", 0.1667, 0.8333, 0.2119], ["Si", 0.0, 0.0, 0.2119], ["Si", 0.1667, 0.3333, 0.2119], ["Si", 0.3333, 0.6667, 0.2119], ["Si", 0.3333, 0.1667, 0.2119], ["Si", 0.5, 0.5, 0.2119], ["Si", 0.6667, 0.8333, 0.2119], ["Si", 0.5, 1.0, 0.2119], ["Si", 0.6667, 0.3333, 0.2119], ["Si", 0.8333, 0.6667, 0.2119], ["Si", 0.8333, 0.1667, 0.2119], ["C", 0.1667, 0.6667, 0.2252], ["C", 0.3333, 0.0, 0.2252], ["C", 0.1667, 0.1667, 0.2252], ["C", 0.3333, 0.5, 0.2252], ["C", 0.5, 0.8333, 0.2252], ["C", 0.5, 0.3333, 0.2252], ["C", 0.6667, 0.6667, 0.2252], ["C", 0.8333, 0.0, 0.2252], ["C", 0.6667, 0.1667, 0.2252], ["C", 0.8333, 0.5, 0.2252], ["C", 0.0, 0.8333, 0.2252], ["C", 0.0, 0.3333, 0.2252], ["H", 0.1667, 0.6667, 0.2477], ["H", 0.3333, 0.0, 0.2477], ["H", 0.1667, 0.1667, 0.2477], ["H", 0.3333, 0.5, 0.2477], ["H", 0.5, 0.8333, 0.2477], ["H", 0.5, 0.3333, 0.2477], ["H", 0.6667, 0.6667, 0.2477], ["H", 0.8333, 0.0, 0.2477], ["H", 0.6667, 0.1667, 0.2477], ["H", 0.8333, 0.5, 0.2477], ["H", 0.0, 0.8333, 0.2477], ["H", 0.0, 0.3333, 0.2477], ["O", 0.5028, 0.1284, 0.6647], ["O", 0.501, 0.0176, 0.9653], ["Ca", 0.0127, 0.659, 0.639], ["Ta", 0.2116, 0.6233, 0.693], ["Ca", 0.1873, 0.1585, 0.639], ["O", 0.7722, 0.3974, 0.7287], ["Ta", 0.6707, 0.2112, 0.7472], ["O", 0.017, 0.017, 0.9652], ["Ta", 0.8948, 0.1417, 0.7756], ["Ca", 0.3885, 0.5246, 0.9386], ["Ca", 0.4656, 0.153, 0.9361], ["Ta", 0.8364, 0.8451, 0.6389], ["O", 0.3979, 0.2498, 0.8671], ["O", 0.9486, 0.8008, 0.6646], ["O", 0.6848, 0.0384, 0.7599], ["O", 0.8646, 0.9328, 0.7772], ["O", 0.3311, 0.7097, 0.7227], ["Ca", 0.5778, 0.4952, 0.8671], ["O", 0.8577, 0.9911, 0.6614], ["O", 0.932, 0.7132, 0.7293], ["O", 0.8589, 0.5307, 0.9204], ["O", 0.1787, 0.3255, 0.9648], ["O", 0.1527, 0.755, 0.6833], ["O", 0.6738, 0.2186, 0.9069], ["Ta", 0.0572, 0.8574, 0.7018], ["O", 0.0089, 0.8239, 0.8197], ["O", 0.503, 0.1205, 0.7228], ["O", 0.2734, 0.9602, 0.8377], ["O", 0.9815, 0.9818, 0.6114], ["O", 0.0995, 0.0508, 0.8622], ["O", 0.3691, 0.5175, 0.865], ["O", 0.0541, 0.213, 0.7543], ["O", 0.8261, 0.67, 0.6129], ["O", 0.4125, 0.3123, 0.6733], ["Ca", 0.9036, 0.9583, 0.8345], ["O", 0.2655, 0.7051, 0.8359], ["O", 0.175, 0.0518, 0.6817], ["Ca", 0.3322, 0.0972, 0.7616], ["O", 0.5656, 0.9097, 0.6533], ["O", 0.8312, 0.1689, 0.6111], ["O", 0.8359, 0.6852, 0.9658], ["O", 0.2986, 0.3243, 0.9158], ["O", 0.2736, 0.6672, 0.9046], ["O", 0.2155, 0.9453, 0.7252], ["Ca", 0.4694, 0.827, 0.7581], ["O", 0.5022, 0.0007, 0.6082], ["Ta", 0.1679, 0.1712, 0.9391], ["Ta", 0.3733, 0.1613, 0.6964], ["O", 0.179, 0.8452, 0.9656], ["O", 0.3217, 0.6584, 0.965], ["Ta", 0.8284, 0.6365, 0.8146], ["O", 0.0034, 0.4781, 0.611], ["O", 0.6121, 0.5562, 0.9133], ["O", 0.7211, 0.1208, 0.8503], ["O", 0.7952, 0.1849, 0.7112], ["O", 0.071, 0.4297, 0.8657], ["O", 0.0066, 0.6013, 0.8047], ["Ca", 0.8741, 0.3367, 0.8294], ["O", 0.1373, 0.3167, 0.6106], ["O", 0.2816, 0.8585, 0.7816], ["Ta", 0.8616, 0.3738, 0.6927], ["O", 0.414, 0.9886, 0.8862], ["Ta", 0.6162, 0.1164, 0.6376], ["Ca", 0.5984, 0.4438, 0.6436], ["O", 0.0821, 0.2687, 0.6639], ["Ta", 0.4942, 0.7149, 0.6378], ["Ca", 0.8725, 0.3233, 0.9355], ["Ta", 0.6173, 0.0639, 0.8834], ["Ca", 0.9595, 0.5431, 0.7564], ["Ta", 0.8165, 0.796, 0.7482], ["O", 0.8578, 0.3041, 0.7744], ["O", 0.9315, 0.94, 0.7184], ["Ca", 0.159, 0.2727, 0.8776], ["O", 0.6723, 0.8345, 0.6105], ["O", 0.3468, 0.62, 0.6667], ["Ca", 0.0912, 0.1945, 0.7087], ["O", 0.8281, 0.1521, 0.9648], ["O", 0.3194, 0.2339, 0.7265], ["O", 0.7326, 0.7112, 0.8353], ["O", 0.3211, 0.1739, 0.9662], ["O", 0.3547, 0.6868, 0.6101], ["O", 0.3511, 0.1844, 0.6112], ["O", 0.6495, 0.9341, 0.9033], ["Ta", 0.2747, 0.0603, 0.873], ["O", 0.5354, 0.4999, 0.9669], ["O", 0.5606, 0.2225, 0.7752], ["Ta", 0.2508, 0.5935, 0.8684], ["Ta", 0.9944, 0.3209, 0.6363], ["O", 0.0136, 0.1534, 0.9158], ["Ca", 0.7048, 0.947, 0.6955], ["Ta", 0.714, 0.5291, 0.9424], ["O", 0.7769, 0.4618, 0.6744], ["Ta", 0.1795, 0.7954, 0.8146], ["O", 0.0364, 0.4802, 0.6644], ["O", 0.1592, 0.828, 0.6114], ["O", 0.6577, 0.2965, 0.6138], ["O", 0.6395, 0.8165, 0.9648], ["O", 0.6484, 0.6974, 0.6566], ["O", 0.751, 0.4659, 0.835], ["Ca", 0.0988, 0.6756, 0.9367], ["O", 0.4943, 0.5357, 0.6131], ["O", 0.8046, 0.2366, 0.6583], ["O", 0.0003, 0.4948, 0.9658], ["O", 0.6696, 0.3465, 0.963], ["Ca", 0.4701, 0.8415, 0.9393], ["O", 0.2269, 0.0501, 0.913], ["O", 0.0496, 0.4831, 0.716], ["Ca", 0.8207, 0.9704, 0.9388], ["O", 0.6434, 0.7693, 0.7362], ["O", 0.9494, 0.1696, 0.813], ["O", 0.7793, 0.6363, 0.7759]]}, "definitions": "The barrier for holes is the channel's valence edge less the insulator's, and that for electrons is the insulator's conduction edge less the channel's. By our own rule, the glass's valence edge passes over one filled level for every 20 anions, which in oxides usually puts it 0.2 to 0.7 eV under the highest, and with nitrogen can put it further. Its conduction edge passes over up to as many empty levels that are spread over fewer than ten atoms.", "run_times": ["r²SCAN and HSE06 on the channel's crystal (8 atoms): 8 s on 16 vCPUs (Intel Xeon).", "melt, quench and vibrations of the glass with PET-MAD, 6 runs (99 atoms): 1,443 to 1,589 s each on 4 vCPUs (AMD EPYC).", "r²SCAN relaxation of the glass in the DFT code, 6 runs (99 atoms): 167 to 569 s each on 16 vCPUs (AMD EPYC, Intel Xeon).", "levels of the glass in the DFT code, once with HSE06 and twice with dielectric-dependent PBE0, 6 runs (99 atoms): 236 to 443 s each on 16 vCPUs (AMD EPYC, Intel Xeon).", "melt and quench of the insulator on the channel with PET-MAD, 10 runs (279 atoms): 1,014 to 1,461 s each on 16 vCPUs (AMD EPYC).", "r²SCAN relaxation of the stack in the DFT code, 10 runs (375 atoms): 269 to 430 s each on 16 vCPUs (AMD EPYC, Intel Xeon)."]}